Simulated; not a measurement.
{"material": "amorphous Al₂O₃ on InGaSb₂", "family": "amorphous insulators on silicon, germanium and other cubic channels", "design": {"channel": "InGaSb2", "host": "Al", "guest": "Al", "share": 0.2, "nitrogen": 0}, "what": "one periodic stack of amorphous Al₂O₃ and InGaSb₂(001), with two interfaces", "formula": "Al80Ga24In24O132Sb40", "method": "A stack is periodic, with two abrupt interfaces on InGaSb₂(001), and has no native oxide, interlayer, hydrogen or fixed charge. Both of the channel's faces end in Ga and In. The insulator has just enough extra anions to take the electrons of the faces' cut bonds. The channel is an unstrained, ordered cell of eight atoms, and not a random alloy. The insulator was melted and quenched between the faces by the learned potential PET-MAD, with every mass set to 25 u, under restraints that keep the channel whole, its back bonds free of anions, the anions apart and the film unpolarised. Then r²SCAN relaxed it for up to about eight steps at one k-point, with the channel's inner planes held, and lined up the two sides by the potentials at their atoms. The insulator's edges are medians over 6 cells of the glass alone, which PET-MAD quenched and r²SCAN relaxed. They are from PBE0 with 1/ε∞ of exact exchange, in one snapshot of PET-MAD's zero-point and 300 K vibrations. The channel's edges are HSE06's at r²SCAN's lattice, with the valence edge raised as spin–orbit coupling raises r²SCAN's. The code is our DFT code, but for the channel's lattice and spin–orbit shift and the glass's ε∞, which are VASP's.", "check_against_measurements": {"summary": "This method failed its check, against internal photoemission from one group on 12 channels and photoemission from seven groups on silicon. Between channels, a change in the insulator's conduction edge over the channel's valence edge was 0.68 eV off (root mean square), where 0.5 was allowed and predicting no change gives 0.70. A change of insulator was 0.69 eV off for electrons, against 0.64, and 0.87 for holes, against 0.92. Without silica, both were about twice as far off as predicting no change. Against internal photoemission, the conduction edges of insulators other than silica lay 0.5 eV too low on silicon, on average, and 0.5 eV too high on germanium. Barriers for holes were 0.7 eV too high on average, and Al₂O₃'s and HfO₂'s on silicon 0.9 to 2.3 eV too high. Nine of the alloy channels weren't compared, SiGe among them. The channel's gap, which the barrier for electrons subtracts, is unchecked, as are the density, the permittivity and the bonds.", "properties": {}}, "caveats": ["The potential feels no long-range field, and it sets where the ions near the interface end up, and so the interface's dipole. Melting eight pairs again in r²SCAN moved their mean barriers by up to 0.7 eV, and the standard errors leave that out.", "A stack has a gap if r²SCAN gives it over 0.3 eV at its one k-point. The others are averaged in, and the mean is unsound if they are the majority.", "By our own rule, a cell is partly crystallised if its cations' strongest Bragg peak is over half a perfect crystal's. Glassy ones have 0.15 to 0.4 of it, and some lie between.", "The hybrid's gaps of these glasses can miss those of real films by about 2 eV either way. Silica's is 9.9 eV against a measured 8.9 (Afanas'ev and Stesmans, 2000)."], "caution": "Some of these results are doubtful; see the notes after them.", "this_stack": {"electron_barrier_ev": 3.063, "hole_barrier_ev": 4.066, "r2scan_gap_at_one_k_point_ev": 0.927}, "mean_of_all_stacks": {"electron_barrier_ev": 3.011, "hole_barrier_ev": 4.119, "percent_with_a_gap": 90.0}, "partly_crystallised": false, "strongest_bragg_peak_of_the_cations": 0.11, "mean_atom_of_the_channel_faces": {"bonds_to_insulator_anions": 2.188, "bonds_to_insulator_cations": 0.562, "bonds_along_the_face": 0.0, "share_with_under_four_bonds": 0.0}, "largest_force_left_ev_angstrom": 0.113, "quench_ps": 13.8, "structure_from_learned_potential": {"lattice_angstrom": [[12.697, 0.0, 0.0], [0.0, 12.697, 0.0], [0.0, 0.0, 34.2]], "sites_fractional": [["Ga", 0.9929, 0.0217, 0.4471], ["In", 0.2217, 0.2295, 0.4696], ["Ga", 0.9736, 0.4458, 0.4716], ["In", 0.2581, 0.7569, 0.4666], ["Ga", 0.5116, 0.0387, 0.4738], ["In", 0.7276, 0.259, 0.4601], ["Ga", 0.4988, 0.5002, 0.4628], ["In", 0.7121, 0.7076, 0.4614], ["Sb", 0.1062, 0.3642, 0.4185], ["Sb", 0.3766, 0.1275, 0.4219], ["Sb", 0.1102, 0.8695, 0.4158], ["Sb", 0.3787, 0.6272, 0.4177], ["Sb", 0.6059, 0.383, 0.4124], ["Sb", 0.8637, 0.1419, 0.409], ["Sb", 0.6029, 0.879, 0.4254], ["Sb", 0.8892, 0.6171, 0.4232], ["Ga", 0.9991, 0.2525, 0.3678], ["In", 0.2484, 0.9982, 0.3726], ["Ga", 0.9906, 0.7439, 0.3721], ["In", 0.2441, 0.4964, 0.3728], ["Ga", 0.4944, 0.2465, 0.3715], ["In", 0.7378, 0.988, 0.3719], ["Ga", 0.4979, 0.7522, 0.3725], ["In", 0.7559, 0.5057, 0.3722], ["Sb", 0.1164, 0.125, 0.3249], ["Sb", 0.3836, 0.375, 0.3249], ["Sb", 0.1164, 0.625, 0.3249], ["Sb", 0.3836, 0.875, 0.3249], ["Sb", 0.6164, 0.125, 0.3249], ["Sb", 0.8836, 0.375, 0.3249], ["Sb", 0.6164, 0.625, 0.3249], ["Sb", 0.8836, 0.875, 0.3249], ["Ga", 0.0, 0.0, 0.2785], ["In", 0.25, 0.25, 0.2785], ["Ga", 0.0, 0.5, 0.2785], ["In", 0.25, 0.75, 0.2785], ["Ga", 0.5, 0.0, 0.2785], ["In", 0.75, 0.25, 0.2785], ["Ga", 0.5, 0.5, 0.2785], ["In", 0.75, 0.75, 0.2785], ["Sb", 0.1164, 0.375, 0.232], ["Sb", 0.3836, 0.125, 0.232], ["Sb", 0.1164, 0.875, 0.232], ["Sb", 0.3836, 0.625, 0.232], ["Sb", 0.6164, 0.375, 0.232], ["Sb", 0.8836, 0.125, 0.232], ["Sb", 0.6164, 0.875, 0.232], ["Sb", 0.8836, 0.625, 0.232], ["Ga", 0.0, 0.25, 0.1856], ["In", 0.25, 0.0, 0.1856], ["Ga", 0.0, 0.75, 0.1856], ["In", 0.25, 0.5, 0.1856], ["Ga", 0.5, 0.25, 0.1856], ["In", 0.75, 0.0, 0.1856], ["Ga", 0.5, 0.75, 0.1856], ["In", 0.75, 0.5, 0.1856], ["Sb", 0.1164, 0.125, 0.1392], ["Sb", 0.3836, 0.375, 0.1392], ["Sb", 0.1164, 0.625, 0.1392], ["Sb", 0.3836, 0.875, 0.1392], ["Sb", 0.6164, 0.125, 0.1392], ["Sb", 0.8836, 0.375, 0.1392], ["Sb", 0.6164, 0.625, 0.1392], ["Sb", 0.8836, 0.875, 0.1392], ["Ga", 0.0031, 0.9969, 0.096], ["In", 0.2554, 0.2518, 0.0889], ["Ga", 0.0063, 0.5047, 0.0931], ["In", 0.2511, 0.7541, 0.0918], ["Ga", 0.4927, 0.0028, 0.0884], ["In", 0.7559, 0.2418, 0.0967], ["Ga", 0.4952, 0.5038, 0.0965], ["In", 0.7438, 0.7581, 0.091], ["Sb", 0.1257, 0.3923, 0.0445], ["Sb", 0.3978, 0.1467, 0.0352], ["Sb", 0.1333, 0.9044, 0.0463], ["Sb", 0.391, 0.6264, 0.0492], ["Sb", 0.6265, 0.3828, 0.0585], ["Sb", 0.8888, 0.1189, 0.0527], ["Sb", 0.6053, 0.8707, 0.0416], ["Sb", 0.9122, 0.6594, 0.05], ["Ga", 0.9925, 0.2603, 0.0108], ["In", 0.2153, 0.0665, 0.9932], ["Ga", 0.0391, 0.7725, 0.999], ["In", 0.2401, 0.5455, 0.9972], ["Ga", 0.5342, 0.3021, 0.9968], ["In", 0.7482, 0.005, 0.0063], ["Ga", 0.5105, 0.7192, 0.9938], ["In", 0.8079, 0.4821, 0.0301], ["Al", 0.4589, 0.5044, 0.9491], ["Al", 0.0712, 0.1372, 0.9301], ["O", 0.6396, 0.1142, 0.7437], ["Al", 0.0841, 0.3729, 0.5434], ["O", 0.1148, 0.2642, 0.5769], ["O", 0.9033, 0.8137, 0.7424], ["Al", 0.7375, 0.0109, 0.5872], ["O", 0.8527, 0.3737, 0.5776], ["O", 0.8149, 0.1267, 0.6903], ["O", 0.7611, 0.1445, 0.6099], ["O", 0.8128, 0.1138, 0.8886], ["Al", 0.5579, 0.3758, 0.7472], ["O", 0.012, 0.0758, 0.7244], ["O", 0.1326, 0.6647, 0.9832], ["O", 0.6522, 0.2746, 0.9648], ["Al", 0.9495, 0.9627, 0.5362], ["O", 0.5901, 0.1551, 0.4868], ["Al", 0.3795, 0.642, 0.5495], ["O", 0.3855, 0.3812, 0.7071], ["O", 0.7387, 0.7104, 0.9469], ["Al", 0.0818, 0.9308, 0.9194], ["Al", 0.5455, 0.1905, 0.7137], ["Al", 0.712, 0.1165, 0.855], ["Al", 0.4587, 0.7427, 0.6763], ["Al", 0.7666, 0.3204, 0.8024], ["O", 0.6154, 0.1368, 0.8953], ["Al", 0.1667, 0.3411, 0.7757], ["O", 0.0557, 0.0621, 0.6465], ["O", 0.9186, 0.488, 0.8617], ["Al", 0.3814, 0.9914, 0.8343], ["Al", 0.6922, 0.5869, 0.944], ["Al", 0.3682, 0.8774, 0.5309], ["O", 0.4936, 0.7066, 0.7783], ["Al", 0.7628, 0.4763, 0.6044], ["Al", 0.9257, 0.8452, 0.8612], ["Al", 0.8195, 0.7945, 0.5489], ["O", 0.9559, 0.7411, 0.6668], ["O", 0.0503, 0.9226, 0.8668], ["O", 0.499, 0.6315, 0.6516], ["O", 0.8362, 0.8707, 0.8219], ["Al", 0.1833, 0.0136, 0.5111], ["Al", 0.5661, 0.1488, 0.7895], ["O", 0.6433, 0.0715, 0.5559], ["O", 0.4716, 0.0711, 0.8098], ["Al", 0.6179, 0.7429, 0.7548], ["Al", 0.6957, 0.8673, 0.8294], ["Al", 0.3486, 0.72, 0.9297], ["Al", 0.0024, 0.2354, 0.8459], ["O", 0.8762, 0.3024, 0.8398], ["Al", 0.1075, 0.3496, 0.6886], ["O", 0.0705, 0.9599, 0.7809], ["O", 0.864, 0.7287, 0.588], ["Al", 0.909, 0.507, 0.6798], ["Al", 0.114, 0.9826, 0.7321], ["O", 0.483, 0.4877, 0.7601], ["O", 0.7173, 0.7368, 0.6492], ["Al", 0.2175, 0.5552, 0.8121], ["O", 0.6865, 0.4046, 0.7672], ["O", 0.4302, 0.4188, 0.4974], ["O", 0.1928, 0.0925, 0.5963], ["O", 0.4123, 0.1454, 0.7036], ["Al", 0.539, 0.988, 0.5683], ["O", 0.631, 0.8895, 0.5828], ["O", 0.2473, 0.0151, 0.8357], ["Al", 0.9789, 0.442, 0.817], ["Al", 0.2808, 0.1661, 0.726], ["Al", 0.7712, 0.5155, 0.747], ["Al", 0.229, 0.6924, 0.7359], ["Al", 0.6389, 0.6049, 0.5346], ["O", 0.5494, 0.2627, 0.57], ["Al", 0.6203, 0.1975, 0.5359], ["O", 0.7796, 0.1066, 0.9597], ["Al", 0.365, 0.7651, 0.7841], ["O", 0.4589, 0.948, 0.8784], ["O", 0.8463, 0.2395, 0.7616], ["O", 0.884, 0.5937, 0.7208], ["O", 0.5757, 0.7278, 0.7069], ["O", 0.6995, 0.3908, 0.8441], ["Al", 0.1741, 0.9924, 0.6328], ["O", 0.8371, 0.89, 0.8972], ["Al", 0.4788, 0.8131, 0.8617], ["O", 0.2836, 0.5474, 0.5321], ["Al", 0.8488, 0.0136, 0.9268], ["Al", 0.7125, 0.0986, 0.6559], ["Al", 0.0533, 0.1501, 0.6011], ["O", 0.7175, 0.7222, 0.5253], ["O", 0.3782, 0.7459, 0.5153], ["Al", 0.8508, 0.6996, 0.6352], ["Al", 0.7192, 0.1894, 0.9258], ["O", 0.3318, 0.6703, 0.5951], ["O", 0.0551, 0.2181, 0.8913], ["Al", 0.6477, 0.8525, 0.6324], ["O", 0.2739, 0.9177, 0.4961], ["Al", 0.8124, 0.4041, 0.8763], ["O", 0.3085, 0.9979, 0.6557], ["O", 0.7944, 0.3149, 0.9164], ["O", 0.073, 0.3864, 0.7399], ["O", 0.9567, 0.7174, 0.8583], ["O", 0.0783, 0.5462, 0.8219], ["O", 0.6798, 0.6196, 0.7697], ["O", 0.3328, 0.3065, 0.5628], ["O", 0.7317, 0.272, 0.5219], ["Al", 0.214, 0.7346, 0.6034], ["Al", 0.1415, 0.5829, 0.5373], ["Al", 0.3947, 0.9058, 0.6273], ["O", 0.746, 0.4879, 0.9736], ["Al", 0.51, 0.5499, 0.6104], ["O", 0.6422, 0.9219, 0.9281], ["Al", 0.7777, 0.1293, 0.7411], ["O", 0.0837, 0.5923, 0.9076], ["O", 0.2453, 0.0284, 0.7288], ["Al", 0.1342, 0.5127, 0.6312], ["O", 0.098, 0.1004, 0.4804], ["Al", 0.9727, 0.0648, 0.7746], ["O", 0.2539, 0.1288, 0.5232], ["O", 0.5808, 0.1308, 0.6667], ["Al", 0.6127, 0.4757, 0.8693], ["O", 0.4266, 0.7008, 0.8858], ["O", 0.9146, 0.0423, 0.4945], ["Al", 0.2834, 0.9096, 0.7003], ["O", 0.2117, 0.4157, 0.6554], ["Al", 0.9659, 0.1417, 0.6772], ["O", 0.4207, 0.7892, 0.9638], ["O", 0.2534, 0.676, 0.7878], ["O", 0.3936, 0.8505, 0.8215], ["O", 0.6603, 0.9915, 0.8466], ["Al", 0.3182, 0.331, 0.6671], ["O", 0.3054, 0.5388, 0.849], ["O", 0.8734, 0.3418, 0.9978], ["O", 0.6077, 0.7846, 0.8504], ["O", 0.9924, 0.291, 0.5134], ["O", 0.6053, 0.3187, 0.7021], ["Al", 0.0975, 0.7692, 0.6658], ["O", 0.992, 0.2661, 0.6972], ["O", 0.2298, 0.7733, 0.9166], ["O", 0.1505, 0.6528, 0.6406], ["O", 0.6862, 0.8508, 0.7746], ["Al", 0.1231, 0.7008, 0.9319], ["O", 0.647, 0.5392, 0.6236], ["Al", 0.552, 0.5802, 0.7876], ["O", 0.4942, 0.4793, 0.8995], ["Al", 0.5827, 0.9968, 0.8931], ["O", 0.7228, 0.5027, 0.5527], ["Al", 0.9904, 0.1558, 0.5128], ["O", 0.4399, 0.437, 0.6129], ["Al", 0.9327, 0.3375, 0.738], ["O", 0.5382, 0.5523, 0.8363], ["O", 0.4741, 0.9681, 0.5227], ["O", 0.4409, 0.3925, 0.9764], ["O", 0.2002, 0.3535, 0.5106], ["O", 0.0906, 0.9244, 0.5322], ["Al", 0.8319, 0.2663, 0.6107], ["O", 0.6859, 0.1949, 0.8138], ["O", 0.1402, 0.8896, 0.6947], ["O", 0.5165, 0.8505, 0.648], ["O", 0.8479, 0.5568, 0.6373], ["O", 0.9841, 0.0295, 0.9307], ["Al", 0.0094, 0.5975, 0.8665], ["O", 0.3429, 0.879, 0.5808], ["O", 0.1229, 0.7065, 0.5651], ["O", 0.129, 0.6903, 0.4954], ["O", 0.8822, 0.4373, 0.7784], ["O", 0.3219, 0.6072, 0.717], ["O", 0.1218, 0.4859, 0.5798], ["O", 0.5157, 0.605, 0.5612], ["O", 0.8371, 0.4058, 0.7061], ["O", 0.1749, 0.0323, 0.9346], ["Al", 0.4232, 0.5685, 0.8676], ["O", 0.3393, 0.8102, 0.6675], ["O", 0.8399, 0.0247, 0.7673], ["Al", 0.1153, 0.0013, 0.8294], ["Al", 0.6354, 0.6268, 0.6683], ["O", 0.7241, 0.9677, 0.6398], ["O", 0.0865, 0.1872, 0.9782], ["O", 0.8351, 0.4202, 0.4831], ["O", 0.7491, 0.3571, 0.6368], ["O", 0.0437, 0.4945, 0.5155], ["O", 0.6036, 0.5869, 0.4849], ["O", 0.949, 0.2132, 0.628], ["Al", 0.7689, 0.3562, 0.9641], ["O", 0.2163, 0.2461, 0.689], ["Al", 0.707, 0.3942, 0.683], ["O", 0.7143, 0.516, 0.8998], ["Al", 0.7952, 0.3935, 0.5309], ["O", 0.8309, 0.936, 0.5623], ["Al", 0.7509, 0.8384, 0.9349], ["O", 0.2345, 0.2273, 0.7675], ["Al", 0.3517, 0.4849, 0.7375], ["Al", 0.4394, 0.1162, 0.6511], ["Al", 0.0678, 0.7836, 0.5269], ["O", 0.0314, 0.4647, 0.6647], ["O", 0.3064, 0.8175, 0.7408], ["Al", 0.9578, 0.7112, 0.719], ["O", 0.5589, 0.5971, 0.9639], ["O", 0.0998, 0.7024, 0.7174], ["O", 0.5114, 0.2538, 0.7627], ["O", 0.0415, 0.8149, 0.9452], ["Al", 0.4441, 0.3128, 0.5938], ["O", 0.2507, 0.4573, 0.775], ["O", 0.6829, 0.5253, 0.7003], ["Al", 0.3193, 0.4109, 0.5262], ["O", 0.3407, 0.5814, 0.947], ["O", 0.0173, 0.1141, 0.8198], ["O", 0.1521, 0.8518, 0.6242], ["Al", 0.2384, 0.2021, 0.5665], ["O", 0.0691, 0.3323, 0.8148], ["O", 0.99, 0.0914, 0.5591], ["O", 0.3892, 0.2399, 0.6345], ["O", 0.466, 0.0284, 0.6103], ["O", 0.9339, 0.8182, 0.5197], ["Al", 0.8242, 0.8845, 0.771], ["O", 0.8294, 0.9111, 0.9685]]}, "structure_after_r2scan": {"lattice_angstrom": [[12.697, 0.0, 0.0], [0.0, 12.697, 0.0], [0.0, 0.0, 34.2]], "sites_fractional": [["Ga", 0.9911, 0.0076, 0.4455], ["In", 0.2168, 0.212, 0.4683], ["Ga", 0.963, 0.4472, 0.4671], ["In", 0.2517, 0.7395, 0.4643], ["Ga", 0.5195, 0.0211, 0.4698], ["In", 0.7298, 0.2423, 0.4602], ["Ga", 0.4938, 0.4856, 0.4615], ["In", 0.7045, 0.6947, 0.4617], ["Sb", 0.104, 0.3557, 0.4188], ["Sb", 0.3793, 0.12, 0.422], ["Sb", 0.1101, 0.8601, 0.4146], ["Sb", 0.3794, 0.6179, 0.4161], ["Sb", 0.606, 0.3687, 0.4135], ["Sb", 0.868, 0.1359, 0.4088], ["Sb", 0.6075, 0.8673, 0.4227], ["Sb", 0.8831, 0.614, 0.4227], ["Ga", 0.9983, 0.2508, 0.367], ["In", 0.2474, 0.9965, 0.3727], ["Ga", 0.9882, 0.7399, 0.3708], ["In", 0.2393, 0.49, 0.373], ["Ga", 0.4904, 0.2419, 0.3708], ["In", 0.7387, 0.9868, 0.3714], ["Ga", 0.4951, 0.7478, 0.3714], ["In", 0.7495, 0.4981, 0.3725], ["Sb", 0.1164, 0.125, 0.3249], ["Sb", 0.3836, 0.375, 0.3249], ["Sb", 0.1164, 0.625, 0.3249], ["Sb", 0.3836, 0.875, 0.3249], ["Sb", 0.6164, 0.125, 0.3249], ["Sb", 0.8836, 0.375, 0.3249], ["Sb", 0.6164, 0.625, 0.3249], ["Sb", 0.8836, 0.875, 0.3249], ["Ga", 0.0, 0.0, 0.2785], ["In", 0.25, 0.25, 0.2785], ["Ga", 0.0, 0.5, 0.2785], ["In", 0.25, 0.75, 0.2785], ["Ga", 0.5, 0.0, 0.2785], ["In", 0.75, 0.25, 0.2785], ["Ga", 0.5, 0.5, 0.2785], ["In", 0.75, 0.75, 0.2785], ["Sb", 0.1164, 0.375, 0.232], ["Sb", 0.3836, 0.125, 0.232], ["Sb", 0.1164, 0.875, 0.232], ["Sb", 0.3836, 0.625, 0.232], ["Sb", 0.6164, 0.375, 0.232], ["Sb", 0.8836, 0.125, 0.232], ["Sb", 0.6164, 0.875, 0.232], ["Sb", 0.8836, 0.625, 0.232], ["Ga", 0.0, 0.25, 0.1856], ["In", 0.25, 0.0, 0.1856], ["Ga", 0.0, 0.75, 0.1856], ["In", 0.25, 0.5, 0.1856], ["Ga", 0.5, 0.25, 0.1856], ["In", 0.75, 0.0, 0.1856], ["Ga", 0.5, 0.75, 0.1856], ["In", 0.75, 0.5, 0.1856], ["Sb", 0.1164, 0.125, 0.1392], ["Sb", 0.3836, 0.375, 0.1392], ["Sb", 0.1164, 0.625, 0.1392], ["Sb", 0.3836, 0.875, 0.1392], ["Sb", 0.6164, 0.125, 0.1392], ["Sb", 0.8836, 0.375, 0.1392], ["Sb", 0.6164, 0.625, 0.1392], ["Sb", 0.8836, 0.875, 0.1392], ["Ga", 0.0058, 0.9945, 0.0953], ["In", 0.2584, 0.249, 0.0887], ["Ga", 0.0085, 0.5032, 0.0927], ["In", 0.255, 0.7507, 0.0912], ["Ga", 0.4951, 0.9988, 0.0879], ["In", 0.7589, 0.2381, 0.0966], ["Ga", 0.4992, 0.4999, 0.0961], ["In", 0.7471, 0.7551, 0.0908], ["Sb", 0.1279, 0.3882, 0.0437], ["Sb", 0.4004, 0.1413, 0.0345], ["Sb", 0.1349, 0.8987, 0.0448], ["Sb", 0.3955, 0.6223, 0.0477], ["Sb", 0.6317, 0.3799, 0.0571], ["Sb", 0.8913, 0.1154, 0.0516], ["Sb", 0.6074, 0.8649, 0.0403], ["Sb", 0.9151, 0.6555, 0.0479], ["Ga", 0.9982, 0.2536, 0.0096], ["In", 0.2187, 0.0592, 0.9924], ["Ga", 0.0457, 0.7641, 0.9969], ["In", 0.2459, 0.5378, 0.9963], ["Ga", 0.5407, 0.2931, 0.9962], ["In", 0.7555, 0.9963, 0.0054], ["Ga", 0.5168, 0.7125, 0.9916], ["In", 0.8119, 0.4778, 0.0275], ["Al", 0.4661, 0.4955, 0.948], ["Al", 0.0781, 0.1294, 0.9287], ["O", 0.6418, 0.0974, 0.7434], ["Al", 0.0756, 0.3507, 0.5409], ["O", 0.1109, 0.2414, 0.5747], ["O", 0.911, 0.7918, 0.7424], ["Al", 0.7237, 0.9845, 0.586], ["O", 0.8522, 0.3554, 0.5767], ["O", 0.8168, 0.1055, 0.6889], ["O", 0.7587, 0.1218, 0.6073], ["O", 0.8171, 0.1031, 0.8868], ["Al", 0.5643, 0.3588, 0.7475], ["O", 0.0117, 0.0561, 0.7223], ["O", 0.1394, 0.657, 0.9811], ["O", 0.6569, 0.265, 0.9629], ["Al", 0.9417, 0.9414, 0.534], ["O", 0.5987, 0.1353, 0.4847], ["Al", 0.3742, 0.6263, 0.5472], ["O", 0.3822, 0.3717, 0.7019], ["O", 0.7485, 0.6997, 0.9445], ["Al", 0.0845, 0.9239, 0.9178], ["Al", 0.5482, 0.1746, 0.7136], ["Al", 0.7156, 0.1022, 0.8538], ["Al", 0.4414, 0.7042, 0.6792], ["Al", 0.7734, 0.3052, 0.8013], ["O", 0.6196, 0.1227, 0.8938], ["Al", 0.1717, 0.3267, 0.772], ["O", 0.053, 0.0405, 0.6443], ["O", 0.9235, 0.4774, 0.8593], ["Al", 0.3839, 0.9775, 0.8333], ["Al", 0.6981, 0.5778, 0.9414], ["Al", 0.3789, 0.8562, 0.5247], ["O", 0.4962, 0.6905, 0.7779], ["Al", 0.7614, 0.4554, 0.6027], ["Al", 0.93, 0.8332, 0.8593], ["Al", 0.8118, 0.7765, 0.5486], ["O", 0.9545, 0.7191, 0.6664], ["O", 0.0531, 0.9126, 0.8653], ["O", 0.4938, 0.6063, 0.6494], ["O", 0.8376, 0.8551, 0.8204], ["Al", 0.1794, 0.9926, 0.5102], ["Al", 0.5701, 0.1333, 0.7891], ["O", 0.6268, 0.0467, 0.5567], ["O", 0.4745, 0.0562, 0.8089], ["Al", 0.6198, 0.724, 0.7525], ["Al", 0.6973, 0.8535, 0.8265], ["Al", 0.3552, 0.7071, 0.9273], ["Al", 0.0104, 0.2226, 0.8436], ["O", 0.8854, 0.2919, 0.8377], ["Al", 0.1072, 0.3274, 0.6855], ["O", 0.0728, 0.9451, 0.7794], ["O", 0.8573, 0.7139, 0.5883], ["Al", 0.907, 0.4862, 0.6777], ["Al", 0.1125, 0.9628, 0.7299], ["O", 0.4869, 0.4709, 0.7575], ["O", 0.7139, 0.715, 0.6501], ["Al", 0.222, 0.5395, 0.8089], ["O", 0.6915, 0.3868, 0.7667], ["O", 0.4228, 0.4057, 0.496], ["O", 0.1875, 0.067, 0.5925], ["O", 0.4156, 0.1282, 0.7014], ["Al", 0.5222, 0.9546, 0.568], ["O", 0.6272, 0.8649, 0.5834], ["O", 0.2501, 0.0025, 0.8344], ["Al", 0.9829, 0.4257, 0.8152], ["Al", 0.2814, 0.1467, 0.7225], ["Al", 0.7731, 0.4971, 0.7452], ["Al", 0.2359, 0.6788, 0.7327], ["Al", 0.6348, 0.5845, 0.5335], ["O", 0.5471, 0.2461, 0.5663], ["Al", 0.6205, 0.1723, 0.5351], ["O", 0.7832, 0.0963, 0.9579], ["Al", 0.3686, 0.7513, 0.7823], ["O", 0.4627, 0.9332, 0.8769], ["O", 0.8508, 0.2192, 0.7604], ["O", 0.8855, 0.5722, 0.7192], ["O", 0.569, 0.6963, 0.7066], ["O", 0.706, 0.3764, 0.8431], ["Al", 0.1686, 0.9692, 0.6297], ["O", 0.8455, 0.8799, 0.896], ["Al", 0.4816, 0.7988, 0.8594], ["O", 0.2764, 0.5297, 0.532], ["Al", 0.854, 0.0046, 0.9253], ["Al", 0.7156, 0.0785, 0.6542], ["Al", 0.0487, 0.1277, 0.5988], ["O", 0.712, 0.7024, 0.5248], ["O", 0.3788, 0.7237, 0.5105], ["Al", 0.8466, 0.6798, 0.635], ["Al", 0.7229, 0.1791, 0.9241], ["O", 0.3174, 0.6757, 0.5887], ["O", 0.064, 0.2069, 0.8888], ["Al", 0.6405, 0.8298, 0.6334], ["O", 0.2706, 0.896, 0.4963], ["Al", 0.8185, 0.3936, 0.8749], ["O", 0.2977, 0.9672, 0.6516], ["O", 0.8, 0.3042, 0.9148], ["O", 0.0757, 0.3673, 0.7367], ["O", 0.9652, 0.7066, 0.8545], ["O", 0.0834, 0.5313, 0.8194], ["O", 0.6826, 0.6015, 0.768], ["O", 0.3279, 0.2842, 0.5604], ["O", 0.734, 0.2486, 0.5223], ["Al", 0.1918, 0.7084, 0.6], ["Al", 0.1324, 0.5607, 0.5348], ["Al", 0.3992, 0.8828, 0.628], ["O", 0.7508, 0.4786, 0.971], ["Al", 0.5111, 0.5279, 0.6081], ["O", 0.6483, 0.9089, 0.9263], ["Al", 0.78, 0.1101, 0.7397], ["O", 0.0855, 0.5823, 0.9059], ["O", 0.2428, 0.0101, 0.7247], ["Al", 0.1256, 0.4879, 0.6281], ["O", 0.0943, 0.0819, 0.4796], ["Al", 0.9746, 0.0503, 0.7727], ["O", 0.2519, 0.1082, 0.5208], ["O", 0.589, 0.1211, 0.6668], ["Al", 0.6182, 0.4618, 0.8678], ["O", 0.4308, 0.6851, 0.8829], ["O", 0.9101, 0.0216, 0.4921], ["Al", 0.2794, 0.8888, 0.6968], ["O", 0.2078, 0.3944, 0.6512], ["Al", 0.9647, 0.1208, 0.6751], ["O", 0.4288, 0.7792, 0.96], ["O", 0.2594, 0.6591, 0.7842], ["O", 0.3952, 0.8372, 0.8198], ["O", 0.6641, 0.9775, 0.8447], ["Al", 0.3166, 0.314, 0.6634], ["O", 0.3111, 0.5215, 0.8453], ["O", 0.8786, 0.3346, 0.9962], ["O", 0.61, 0.771, 0.8476], ["O", 0.9834, 0.2682, 0.5136], ["O", 0.605, 0.3035, 0.7019], ["Al", 0.0953, 0.7472, 0.6646], ["O", 0.9931, 0.2445, 0.6951], ["O", 0.2371, 0.7591, 0.9136], ["O", 0.1421, 0.6274, 0.6383], ["O", 0.6906, 0.8321, 0.7715], ["Al", 0.1289, 0.6908, 0.9295], ["O", 0.6454, 0.5172, 0.6223], ["Al", 0.5548, 0.5636, 0.7858], ["O", 0.5002, 0.4671, 0.8984], ["Al", 0.5866, 0.9825, 0.8916], ["O", 0.7198, 0.4818, 0.5511], ["Al", 0.9841, 0.1344, 0.5117], ["O", 0.4323, 0.421, 0.6068], ["Al", 0.9353, 0.3176, 0.7357], ["O", 0.5414, 0.5331, 0.8341], ["O", 0.4819, 0.9469, 0.5153], ["O", 0.449, 0.3853, 0.976], ["O", 0.1939, 0.336, 0.5093], ["O", 0.0838, 0.9015, 0.5292], ["Al", 0.829, 0.2443, 0.6083], ["O", 0.6902, 0.1813, 0.8129], ["O", 0.1354, 0.8659, 0.6938], ["O", 0.5115, 0.8218, 0.6509], ["O", 0.846, 0.5368, 0.6356], ["O", 0.9889, 0.0231, 0.9295], ["Al", 0.0152, 0.586, 0.8637], ["O", 0.399, 0.8714, 0.5752], ["O", 0.101, 0.6807, 0.5626], ["O", 0.1251, 0.6697, 0.4933], ["O", 0.8863, 0.4186, 0.7763], ["O", 0.3421, 0.6041, 0.713], ["O", 0.1142, 0.4629, 0.5771], ["O", 0.5104, 0.5879, 0.5599], ["O", 0.8373, 0.3845, 0.7043], ["O", 0.1798, 0.023, 0.9334], ["Al", 0.4272, 0.5521, 0.8656], ["O", 0.3308, 0.7834, 0.6659], ["O", 0.843, 0.0053, 0.7654], ["Al", 0.1183, 0.9885, 0.8274], ["Al", 0.6297, 0.6058, 0.6676], ["O", 0.7176, 0.9464, 0.6397], ["O", 0.0928, 0.1805, 0.9767], ["O", 0.8308, 0.4002, 0.4811], ["O", 0.7469, 0.3352, 0.6351], ["O", 0.0343, 0.4752, 0.5131], ["O", 0.6005, 0.5706, 0.4835], ["O", 0.946, 0.1917, 0.6261], ["Al", 0.7739, 0.3461, 0.9625], ["O", 0.2179, 0.2264, 0.6854], ["Al", 0.7072, 0.3747, 0.6812], ["O", 0.7199, 0.5063, 0.8972], ["Al", 0.796, 0.3723, 0.5296], ["O", 0.822, 0.9177, 0.5599], ["Al", 0.7587, 0.8284, 0.9335], ["O", 0.2397, 0.2131, 0.7636], ["Al", 0.3588, 0.4736, 0.7334], ["Al", 0.4542, 0.1079, 0.6497], ["Al", 0.0574, 0.7614, 0.5236], ["O", 0.0272, 0.4403, 0.6621], ["O", 0.3093, 0.8044, 0.7392], ["Al", 0.9616, 0.688, 0.7184], ["O", 0.5655, 0.5898, 0.9618], ["O", 0.105, 0.6768, 0.7152], ["O", 0.5139, 0.2379, 0.7623], ["O", 0.0491, 0.8063, 0.9432], ["Al", 0.4415, 0.2949, 0.5897], ["O", 0.254, 0.4466, 0.7697], ["O", 0.6849, 0.5054, 0.6986], ["Al", 0.313, 0.3931, 0.5252], ["O", 0.3469, 0.5706, 0.9456], ["O", 0.0216, 0.1014, 0.8173], ["O", 0.1433, 0.8285, 0.6213], ["Al", 0.2336, 0.1799, 0.5641], ["O", 0.077, 0.319, 0.8122], ["O", 0.985, 0.0678, 0.5574], ["O", 0.3939, 0.2254, 0.6324], ["O", 0.4721, 0.0097, 0.615], ["O", 0.9241, 0.7971, 0.5176], ["Al", 0.8296, 0.8648, 0.7693], ["O", 0.8353, 0.9027, 0.9671]]}, "definitions": "The barrier for holes is the channel's valence edge less the insulator's, and that for electrons is the insulator's conduction edge less the channel's. By our own rule, the glass's valence edge passes over one filled level for every 20 anions, which in oxides usually puts it 0.2 to 0.7 eV under the highest, and with nitrogen can put it further. Its conduction edge passes over up to as many empty levels that are spread over fewer than ten atoms.", "notes_on_the_results": {"caveats": ["The channel has next to no gap in this calculation, and any that the real one has would lower the barrier for electrons."]}, "run_times": ["r²SCAN and HSE06 on the channel's crystal in our DFT code (8 atoms): 296 s on 16 vCPUs (Intel Xeon).", "melt, quench and vibrations of the glass with PET-MAD, 6 runs (125 atoms): 1,840 to 2,189 s each on 4 vCPUs (Intel Xeon).", "r²SCAN relaxation of the glass in our DFT code, 6 runs (125 atoms): 111 to 282 s each on 16 vCPUs (AMD EPYC, Intel Xeon).", "levels of the glass in our DFT code, once with HSE06 and twice with dielectric-dependent PBE0, 6 runs (125 atoms): 141 to 354 s each on 16 vCPUs (AMD EPYC, Intel Xeon).", "melt and quench of the insulator on the channel with PET-MAD, 10 runs (300 atoms): 671 to 3,000 s each on 16 vCPUs (AMD EPYC, Intel Xeon).", "r²SCAN relaxation of the stack in our DFT code, 10 runs (300 atoms): 267 to 737 s each on 16 vCPUs (AMD EPYC, Intel Xeon)."]}